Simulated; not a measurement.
{"material": "amorphous Zn₆₇In₂₀Ga₁₃ oxide", "nominal_atomic_percent": {"Ga": 6.0, "In": 9.24, "O": 53.81, "Zn": 30.95}, "how_its_cells_were_made": "The learned potential PET-MAD-S 1.6 cooled 6 melts of about 102 atoms (starting temperature 2800 to 3300 K) at 61 to 73 K/ps, with its pressure corrected to DFT's, to 45% of their starting temperature, and then to 300 K in a few ps. VASP, in r²SCAN+rVV10 without spin, then relaxed each glass's atoms and volume at 0 K. Springs kept the hot anions from pairing. So fast a quench leaves more disorder than a real glass has, and the composition may really crystallise or unmix.", "cell": "Number 5 of 6. One cell's values scatter about the glass's.", "atoms_in_the_cell": {"Ga": 7, "In": 9, "O": 55, "Zn": 31}, "structure": {"method": "A learned potential's quench, last relaxed in r²SCAN+rVV10 by our DFT code.", "cubic_cell_side_angstrom": 10.885, "positions_angstrom": {"Ga": [[6.25, 2.28, 7.78], [7.65, 6.12, 0.37], [9.71, 1.58, 7.28], [0.68, 4.12, 7.77], [6.99, 8.89, 1.64], [4.69, 7.47, 10.83], [0.09, 3.25, 1.36]], "In": [[6.09, 5.3, 5.48], [9.34, 8.87, 10.32], [0.41, 0.9, 9.77], [4.51, 7.93, 7.89], [5.46, 4.45, 2.53], [8.34, 3.52, 9.84], [5.55, 0.67, 2.53], [2.69, 5.28, 0.07], [6.58, 10.16, 6.79]], "O": [[7.66, 3.84, 4.71], [2.39, 9.93, 1.43], [6.22, 3.09, 9.57], [2.28, 7.57, 7.52], [4.31, 1.97, 7.38], [1.39, 2.53, 4.1], [8.31, 9.85, 5.74], [6.25, 2.54, 1.94], [7.68, 0.67, 3.21], [8.42, 8.73, 2.69], [6.56, 0.47, 8.58], [9.27, 7.04, 0.46], [4.46, 6.29, 9.41], [5.63, 6.23, 3.62], [1.3, 6.91, 10.33], [0.23, 2.35, 8.19], [2.91, 8.59, 4.19], [9.67, 0.05, 8.37], [10.85, 8.13, 5.69], [0.05, 9.94, 0.06], [2.11, 4.07, 9.36], [9.68, 8.05, 8.45], [8.32, 2.73, 7.85], [2.25, 4.14, 6.71], [8.76, 1.72, 10.87], [0.68, 7.67, 2.36], [2.3, 0.32, 9.21], [4.63, 3.8, 4.46], [2.34, 5.75, 4.43], [10.57, 5.46, 8.52], [4.88, 0.68, 0.41], [9.97, 5.86, 3.64], [0.79, 1.67, 0.79], [8.06, 6.14, 6.31], [1.91, 10.74, 6.08], [9.72, 2.98, 2.73], [7.58, 5.57, 9.49], [6.6, 8.39, 8.02], [6.04, 4.13, 7.21], [7.55, 9.81, 0.03], [0.02, 10.43, 3.56], [9.78, 1.55, 5.47], [3.45, 7.14, 1.22], [6.39, 7.42, 0.65], [4.35, 9.02, 9.87], [1.28, 4.66, 1.54], [4.26, 0.8, 4.11], [4.54, 6.61, 6.23], [6.54, 1.36, 6.08], [7.42, 4.9, 1.66], [10.41, 4.41, 6.11], [4.37, 4.27, 0.77], [9.87, 4.15, 0.15], [4.47, 9.82, 6.78], [5.45, 9.48, 2.37]], "Zn": [[2.67, 3.78, 4.67], [0.67, 0.02, 1.8], [3.22, 10.67, 10.76], [5.16, 2.58, 0.21], [0.83, 0.86, 4.8], [9.66, 7.35, 2.42], [3.63, 10.18, 5.0], [4.85, 2.13, 5.37], [10.58, 3.28, 4.56], [10.65, 5.74, 10.51], [7.94, 6.98, 8.03], [2.67, 5.98, 6.4], [3.64, 8.79, 2.36], [8.14, 0.48, 9.64], [8.59, 4.6, 3.15], [9.6, 9.2, 6.91], [8.91, 10.18, 3.92], [3.27, 3.27, 8.18], [3.23, 0.33, 7.57], [9.93, 6.34, 5.55], [8.21, 1.97, 1.82], [7.87, 1.88, 4.75], [1.05, 5.84, 3.03], [8.48, 4.23, 6.56], [5.79, 10.3, 10.02], [1.59, 8.94, 6.45], [3.94, 6.9, 4.24], [0.65, 7.13, 8.46], [1.47, 8.34, 0.69], [5.71, 4.93, 8.94], [0.89, 8.71, 3.94]]}}, "density": {"method": "The volume that VASP's r²SCAN+rVV10 gave after the learned potential's quench.", "known_error": "It was 4% from the measured density (root mean square) in 45 oxide glasses and dense films.", "g_per_cm3": 5.7}, "thermal_conductivity": {"method": "Calculated by the harmonic theory of Allen and Feldman, in r²SCAN+rVV10 without spin, by our plane-wave PAW DFT code. That relaxed the cell's atoms again at its volume, to 0.003 eV/Å, and found its force constants by perturbation theory, at 500 eV and Γ. They were interpolated to 4×4×4 wavevectors, with the long-ranged forces of the Born charges. A mode's diffusivity sums its couplings to the others by the heat flux, and we gave that sum's delta function a Gaussian's standard deviation of 0.92 meV, which is four spacings of the lower half of the modes. The modes have Bose–Einstein statistics, and the structure is frozen at every temperature. Anharmonicity, the long free paths of sound waves, any electrons' heat and a film's interfaces are left out.", "known_error": "It usually reads low, and it failed its check on films. For about 55 bulk oxide glasses at room temperature, it gave a median 0.8 of the measured value, and 0.65 to 1.1 for eight in ten. About a quarter of those were measured as diffusivities, which we multiplied by our own heat capacities. For 19 oxide and nitride films the median was 0.8 too, but that range was 0.5 to 1.6, and it predicted the changes between one laboratory's films no better than assuming none. In–Zn and In–Ga–Zn oxides read 0.45 to 0.75, and no oxide of Hf or Zr could be checked. Other temperatures are nearly unchecked, and the cold values can be much lower still, as Si₃N₄'s was at 100 K.", "at_300_k_w_per_m_k": 0.722, "along_x_y_and_z_at_300_k_w_per_m_k": [0.725, 0.753, 0.69], "by_temperature_w_per_m_k": {"100 K": 0.448, "150 K": 0.563, "200 K": 0.638, "250 K": 0.688, "300 K": 0.722, "400 K": 0.764, "500 K": 0.786, "600 K": 0.799}}, "dielectric_response": {"method": "Perturbation theory in r²SCAN+rVV10 by our DFT code, on a shifted 2×2×2 mesh, with the ions' part from the harmonic modes at Γ. One soft mode can dominate that part in a cell.", "known_error": "These weren't themselves checked against measurements. In 356 oxide cells both constants were a median 2% above those of a method in VASP, whose static constant erred by about 25% against measured oxides. That one was 1.6 to 1.8 times too high for five of nine films with much La or Zr, and only 0.4 to 0.6 of the four highest measured constants, those of Nb₂O₅, SrTa₂O₆, LaLuO₃ and a bismuth borate.", "electronic_dielectric_constant": 4.18, "static_dielectric_constant": 12.8, "mean_born_charges_e": {"Ga": 2.88, "In": 3.16, "O": -2.05, "Zn": 2.07}}, "run_times": ["r²SCAN+rVV10 relaxation, perturbation theory with a field and Allen–Feldman sums in our DFT code (102 atoms): 734 s on 16 vCPUs (AMD EPYC)."]}